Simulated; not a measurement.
{"formula": "C13H18N2O3Sn", "space_group": "P-1", "property": "orbital make-up of the electronic states", "method": {"name": "r²SCAN+rVV10, with Löwdin's projections of the states", "program": "our DFT code", "known_error": "In our tests on 61 crystals, our DFT code and VASP agreed within 0.05 eV on a centre and 1 point on a share nine times in ten, but another choice of orbitals often changes a share by 10 to 60% of itself, and typically moves a centre by 0.1 eV, or by 0.3 for an early metal's d and 0.7 for a metal's p."}, "notes": ["Our DFT code projects the states on free atoms' orbitals, made orthogonal by Löwdin's method, and our own script averages over energy, so counts and shares are approximate.", "A shell's centre is the mean energy of the middle 80% of its filled states, over all its element's atoms, and its marks are the means around their 10% and 90% points. Its count includes its share of the bonds, so a formally empty shell has one too.", "Energies are from the valence-band top, and states are counted down to −12 eV, or −17 for Sn 5s. A shell may have gaps between its marks, so its centre is a mean and needn't be a level. Weight in a distant band can pull a mark far out, and the centre too.", "The shares of the highest filled and the lowest empty state are means over any states that are degenerate with them. Those within 0.3 eV can differ, since a flatter band nearby can outweigh that state.", "The rest of the states lies in shells that aren't named, such as most elements' outer s, or in no orbital, as between the atoms.", "These states are calculated without spin–orbit coupling, which would split Sn 5p.", "The remaining notes are on the crystal's structure and ground state.", "In a crystal of molecules, the gap in r²SCAN+rVV10 was typically 35 to 45% narrower than by G₀W₀ in our tests."], "caution": "Some of these results are doubtful; see the notes after them.", "structure": {"cell": {"a": 8.155, "b": 9.479, "c": 10.121, "alpha": 63.44, "beta": 69.72, "gamma": 76.83}, "sites": [["N", "2i", 0.1366, 0.1833, 0.502], ["N", "2i", 0.2179, 0.2203, 0.3468], ["H", "2i", 0.0205, 0.4497, 0.1246], ["H", "2i", 0.0596, 0.5394, 0.6943], ["H", "2i", 0.1066, 0.3792, 0.8573], ["H", "2i", 0.0598, 0.9755, 0.2061], ["H", "2i", 0.0781, 0.0531, 0.3722], ["H", "2i", 0.1167, 0.2545, 0.669], ["H", "2i", 0.1366, 0.6764, 0.2136], ["H", "2i", 0.1627, 0.9526, 0.9537], ["H", "2i", 0.2111, 0.677, 0.029], ["H", "2i", 0.2215, 0.8606, 0.6408], ["H", "2i", 0.257, 0.6457, 0.4385], ["H", "2i", 0.2788, 0.5991, 0.8581], ["H", "2i", 0.3265, 0.8412, 0.3457], ["H", "2i", 0.3664, 0.5828, 0.6802], ["H", "2i", 0.3574, 0.8823, 0.7317], ["H", "2i", 0.4055, 0.1054, 0.7493], ["H", "2i", 0.4491, 0.8678, 0.5526], ["H", "2i", 0.4698, 0.6753, 0.4296], ["Sn", "2i", 0.3715, 0.4353, 0.2166], ["C", "2i", -0.0049, 0.5291, 0.1827], ["C", "2i", 0.1725, 0.28, 0.5465], ["C", "2i", 0.1593, 0.6027, 0.1504], ["C", "2i", 0.1625, 0.0449, 0.1119], ["C", "2i", 0.1736, 0.1393, 0.2918], ["C", "2i", 0.2203, 0.0313, 0.9733], ["C", "2i", 0.2373, 0.1474, 0.1382], ["C", "2i", 0.3576, 0.1183, 0.8576], ["C", "2i", 0.3497, 0.8226, 0.6635], ["C", "2i", 0.3711, 0.2427, 0.0197], ["C", "2i", 0.3681, 0.7164, 0.3698], ["C", "2i", 0.3755, 0.6438, 0.7464], ["C", "2i", 0.4317, 0.2207, 0.8798], ["O", "2i", 0.2656, 0.3982, 0.4629], ["O", "2i", 0.4421, 0.3454, 0.0334], ["O", "2i", 0.4331, 0.6933, 0.2295]], "relaxed_in": "r²SCAN+rVV10", "starting_structure": "a measured one from the Crystallography Open Database"}, "values": {"filled_shells": {"N 2p": {"electrons_per_atom": 3.3, "centre_eV": -4.59, "lower_mark_eV": -9.3, "upper_mark_eV": -0.9}, "H 1s": {"electrons_per_atom": 0.7, "centre_eV": -5.79, "lower_mark_eV": -10.5, "upper_mark_eV": -3.0}, "Sn 5s": {"electrons_per_atom": 1.1, "centre_eV": -6.82, "lower_mark_eV": -12.0, "upper_mark_eV": -2.5}, "Sn 5p": {"electrons_per_atom": 1.3, "centre_eV": -4.31, "lower_mark_eV": -9.4, "upper_mark_eV": -1.6}, "C 2p": {"electrons_per_atom": 2.8, "centre_eV": -5.22, "lower_mark_eV": -9.0, "upper_mark_eV": -1.8}, "O 2p": {"electrons_per_atom": 4.5, "centre_eV": -4.61, "lower_mark_eV": -8.4, "upper_mark_eV": -1.2}}, "shares_within_0.3_eV_of_the_valence_band_top_percent": {"C 2p": 54, "O 2p": 32, "N 2p": 10, "H 1s": 2, "the rest": 2}, "shares_within_0.3_eV_of_the_conduction_band_bottom_percent": {"C 2p": 68, "N 2p": 19, "O 2p": 8, "H 1s": 1, "the rest": 4}, "shares_of_the_highest_filled_state_percent": {"C 2p": 55, "O 2p": 29, "N 2p": 12, "H 1s": 2, "the rest": 2}, "shares_of_the_lowest_empty_state_percent": {"C 2p": 69, "N 2p": 18, "O 2p": 7, "H 1s": 1, "the rest": 4}}, "ground_state": {"method": "r²SCAN+rVV10", "program": "our DFT code", "energy_above_hull_meV_per_atom": 219, "magnetic_order": "none"}, "notes_on_the_results": {"notes": ["What a shell has below the lowest energy that is counted, as in the 2s bands of N, O and F, is left out, so its count can be short. That limit may run through a band here, so the marks and centres of H 1s may depend on it.", "The remaining notes are on the crystal's structure and ground state.", "Its volume ends 8% smaller than in the measured structure from which it began. The calculation leaves out thermal and zero-point expansion."]}, "run_times": {"this_property": ["Our DFT code, r²SCAN+rVV10 single point with density of states (74 atoms, 36 k-points, 392-point k-mesh for the density of states): 4.7 min on 16 vCPUs (Intel Xeon)."]}}